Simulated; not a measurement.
{"material": "amorphous Sn₆₃Ga₃₂Zn₅ oxide", "nominal_atomic_percent": {"Ga": 11.47, "O": 64.16, "Sn": 22.58, "Zn": 1.79}, "how_its_cells_were_made": "The learned potential PET-MAD-S 1.6 cooled 6 melts of about 101 atoms (starting temperature 3200 to 4300 K) at 70 to 240 K/ps, with its pressure corrected to DFT's, to 45% of their starting temperature, and then to 300 K in a few ps. VASP, in r²SCAN+rVV10 without spin, then relaxed each glass's atoms and volume at 0 K. Springs kept the hot anions from pairing. So fast a quench leaves more disorder than a real glass has, and the composition may really crystallise or unmix.", "cell": "Number 4 of 6. One cell's values scatter about the glass's.", "atoms_in_the_cell": {"Ga": 10, "O": 63, "Sn": 23, "Zn": 2}, "structure": {"method": "A learned potential's quench, last relaxed in r²SCAN+rVV10 by our DFT code.", "cubic_cell_side_angstrom": 10.65, "positions_angstrom": {"Ga": [[6.03, 5.35, 8.39], [6.37, 1.33, 4.39], [10.08, 9.95, 7.39], [10.1, 8.84, 10.3], [0.15, 1.91, 6.76], [1.7, 10.44, 9.16], [4.48, 5.95, 0.39], [5.86, 2.34, 0.13], [9.69, 0.23, 4.16], [7.24, 10.23, 9.31]], "O": [[7.37, 3.33, 0.3], [9.05, 3.45, 4.49], [7.51, 8.49, 2.07], [3.51, 9.41, 10.58], [1.28, 7.73, 3.91], [0.38, 8.98, 8.7], [0.88, 6.06, 9.5], [3.14, 7.76, 2.12], [2.53, 0.29, 5.13], [10.03, 4.16, 2.13], [6.82, 1.94, 2.64], [3.43, 4.39, 10.2], [6.34, 7.44, 4.23], [9.54, 5.74, 6.89], [5.29, 2.72, 9.03], [7.03, 4.82, 2.8], [0.23, 7.74, 0.97], [5.55, 7.13, 1.41], [4.08, 5.03, 2.03], [10.37, 9.92, 2.71], [7.35, 4.14, 8.03], [4.84, 2.53, 4.23], [2.3, 0.07, 2.17], [1.82, 6.88, 6.76], [3.9, 2.2, 6.94], [9.97, 0.46, 5.92], [6.22, 0.51, 0.29], [6.81, 6.76, 7.37], [9.59, 3.13, 7.42], [0.02, 1.67, 3.43], [7.88, 0.04, 3.85], [2.94, 1.15, 9.75], [9.82, 4.22, 9.97], [1.18, 5.27, 4.56], [2.31, 3.16, 3.32], [8.32, 9.49, 7.9], [3.97, 8.33, 4.59], [4.04, 5.61, 4.58], [8.91, 7.28, 9.59], [1.26, 2.59, 0.68], [6.16, 5.7, 10.15], [5.46, 0.25, 5.69], [7.08, 2.26, 5.94], [9.87, 8.36, 6.26], [2.92, 9.73, 7.86], [0.7, 10.26, 0.18], [6.48, 4.99, 5.44], [7.65, 1.35, 8.65], [1.59, 5.37, 1.71], [3.73, 7.01, 9.6], [1.9, 4.05, 7.97], [8.62, 6.21, 1.28], [5.26, 10.25, 2.48], [8.49, 9.78, 0.06], [0.46, 0.84, 8.18], [4.33, 2.27, 1.19], [5.55, 10.53, 8.4], [6.31, 8.56, 9.69], [4.44, 5.41, 7.47], [9.04, 1.48, 1.31], [4.73, 8.2, 6.99], [1.23, 2.81, 5.64], [9.32, 6.39, 4.33]], "Sn": [[4.46, 8.83, 8.93], [10.54, 5.68, 0.62], [3.97, 0.3, 1.0], [2.56, 5.96, 8.34], [3.25, 2.84, 8.78], [3.07, 2.18, 5.01], [5.86, 1.53, 7.36], [1.38, 8.86, 2.22], [3.8, 9.72, 5.99], [8.61, 7.49, 7.61], [8.23, 3.3, 2.21], [0.4, 1.05, 1.54], [0.26, 6.83, 5.48], [2.76, 3.64, 1.38], [7.86, 6.64, 3.15], [0.34, 3.6, 3.89], [5.27, 6.61, 5.85], [7.59, 10.62, 1.8], [2.59, 6.18, 3.35], [5.04, 8.34, 2.91], [8.49, 3.01, 9.27], [7.28, 7.34, 0.25], [8.12, 4.11, 6.12]], "Zn": [[5.37, 4.34, 3.74], [0.01, 4.75, 8.26]]}}, "density": {"method": "The volume that VASP's r²SCAN+rVV10 gave after the learned potential's quench.", "known_error": "It was 4% from the measured density (root mean square) in 45 oxide glasses and dense films.", "g_per_cm3": 6.28}, "thermal_conductivity": {"method": "Calculated by the harmonic theory of Allen and Feldman, in r²SCAN+rVV10 without spin, by our plane-wave PAW DFT code. That relaxed the cell's atoms again at its volume, to 0.003 eV/Å, and found its force constants by perturbation theory, at 500 eV and Γ. They were interpolated to 4×4×4 wavevectors, with the long-ranged forces of the Born charges. A mode's diffusivity sums its couplings to the others by the heat flux, and we gave that sum's delta function a Gaussian's standard deviation of 1.1 meV, which is four spacings of the lower half of the modes. The modes have Bose–Einstein statistics, and the structure is frozen at every temperature. Anharmonicity, the long free paths of sound waves, any electrons' heat and a film's interfaces are left out.", "known_error": "It usually reads low, and it failed its check on films. For about 55 bulk oxide glasses at room temperature, it gave a median 0.8 of the measured value, and 0.65 to 1.1 for eight in ten. About a quarter of those were measured as diffusivities, which we multiplied by our own heat capacities. For 19 oxide and nitride films the median was 0.8 too, but that range was 0.5 to 1.6, and it predicted the changes between one laboratory's films no better than assuming none. In–Zn and In–Ga–Zn oxides read 0.45 to 0.75, and no oxide of Hf or Zr could be checked. Other temperatures are nearly unchecked, and the cold values can be much lower still, as Si₃N₄'s was at 100 K.", "at_300_k_w_per_m_k": 0.861, "along_x_y_and_z_at_300_k_w_per_m_k": [0.884, 0.826, 0.874], "by_temperature_w_per_m_k": {"100 K": 0.465, "150 K": 0.624, "200 K": 0.732, "250 K": 0.808, "300 K": 0.861, "400 K": 0.927, "500 K": 0.964, "600 K": 0.985}}, "dielectric_response": {"method": "Perturbation theory in r²SCAN+rVV10 by our DFT code, on a shifted 2×2×2 mesh, with the ions' part from the harmonic modes at Γ. One soft mode can dominate that part in a cell.", "known_error": "These weren't themselves checked against measurements. In 356 oxide cells both constants were a median 2% above those of a method in VASP, whose static constant erred by about 25% against measured oxides. That one was 1.6 to 1.8 times too high for five of nine films with much La or Zr, and only 0.4 to 0.6 of the four highest measured constants, those of Nb₂O₅, SrTa₂O₆, LaLuO₃ and a bismuth borate.", "electronic_dielectric_constant": 4.16, "static_dielectric_constant": 14.6, "mean_born_charges_e": {"Ga": 3.07, "O": -2.06, "Sn": 4.11, "Zn": 2.22}}, "notes_on_the_results": {"remarks": ["1 of the 6 melts showed Bragg peaks at first, and ended amorphous only when cooled again, faster."]}, "run_times": ["r²SCAN+rVV10 relaxation, perturbation theory with a field and Allen–Feldman sums in our DFT code (98 atoms): 522 s on 16 vCPUs (AMD EPYC)."]}